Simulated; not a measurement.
{"step": "CHCCCHO* → CCCHO* + CH*", "face": "Mo(110)", "about": "Part of a network of reactions for the thermal atomic layer deposition of Mo on itself. The slab was cut from the crystal at rev-vdW-DF2's lattice (a = 3.149 Å), and is 6.7 Å thick, with its lowest 50% of atoms held. In rev-vdW-DF2's tests of this slab with Cl, CO and an adatom, a finer k-mesh than the energies' moved an energy of adsorption by up to 0.03 eV (1.5%), a wider cell (where the site was the same) by 0.02 eV (0.8%), and more held layers by 0.02 eV (0.9%), where the percentages are of those energies' mean size. ", "method": "Plane-wave PAW DFT in our DFT code. rev-vdW-DF2 made the structures and vibrations, from starts that learned potentials proposed, and r²SCAN+rVV10, optB88-vdW and RPBE are single points on those structures. optB88-vdW is close kin to rev-vdW-DF2, so their agreement shows little, and RPBE has no dispersion, so it binds large fragments too weakly. A star marks what is adsorbed. Each fragment is alone in its cell on a clean face, where a film that grows is crowded and rough. Energies are electronic, with no zero-point energy unless they say so. The slab is Mo64, with its lowest 32 atoms held, in a cell of 1.12 nm² by 22.5 Å, with a dipole correction. Its k-mesh is 2×2 shifted for structures and 3×3 for energies, which are extrapolated from a Gaussian smearing of 0.2 eV. Each energy had a search for lower electronic states. rev-vdW-DF2's also tested for a magnet, and the other methods have spin only where it found one. Wavenumbers are with the slab held still, so by the reduced mass the stretch of a bond to one of its atoms is too low, by up to about half where that atom is much the lighter. Reactants and products are each at their lowest found, and apart, from runs that aren't among those timed here. Atoms count as bonded within 1.22 times the sum of their covalent radii plus 0.1 Å, and hollows of different stacking aren't told apart.", "search": "The learned potential PET-MAD began 18 scans and 40 guesses with the bonds half made, and refined the lowest, which it also tried at 24 other places. Another learned potential climbed from 32 copies of the lowest tops. DFT tried 2 of the lowest paths, and a lower one may exist. Moves between sites and conformers are taken to be faster than the step. One calculator jumped between all these structures, which is the likely cause of any warning on its trajectory's energy.", "known_errors": ["Against 15 barriers of small molecules on Ru, Rh, Ir and NiAl, derived from measurements (three are those of functionals that match molecular beams, one of them RPBE), the mean absolute error was 0.41 eV (46% of the mean size) in rev-vdW-DF2, 0.50 (55%) in r²SCAN+rVV10, 0.35 (39%) in optB88-vdW and 0.16 (18%) in RPBE. On average rev-vdW-DF2 put the 7 from the gas 0.56 eV (77%) too low, the 5 splittings on the surface 0.29 eV (31%) too low and the 3 recombinations 0.28 eV (22%) too high. In rev-vdW-DF2, 29 differences between them of over 0.2 eV (0.87 on average) were 58% off, and 86% had the right sign. So rev-vdW-DF2 missed our pass mark (0.2 eV and 25%, with differences under 50% off and 85% right in sign). RPBE met it. Trends between faces are barely tested. No measured case had a halogen, a precursor or a large ligand, or was on Mo or a silicide.", "A random 162 steps were searched again on PET-MAD alone, about three times as hard and from another seed. In rev-vdW-DF2 its top was over 0.1 eV lower (about 14% of a typical barrier) in 24, and that much higher in 11. Only 10 of the lower ones were converged saddles that lead to the products, and those were at most 0.5 eV lower.", "As a test of the program alone, VASP made r²SCAN+rVV10 single points on the same structures for 1099 steps of smaller fragments without spin. Its barriers differed from our DFT code's by a mean 0.004 eV (0.6% of their mean size), and by at most 0.03."], "outcome": "The top is a saddle that was converged on DFT's forces, with a negative curvature along its mode. DFT relaxations from its two sides gave the structures before and after it. Those could stop at 0.05 eV/Å, so either may be a shelf and no true minimum.", "top_above_the_reactants_eV": {"rev-vdW-DF2": 0.72, "r²SCAN+rVV10": 0.74, "optB88-vdW": 0.71, "RPBE": 0.72, "range": "0.03 eV, 4% of their mean size (0.03 eV without RPBE)"}, "reaction_energy_eV": {"rev-vdW-DF2": -0.43, "r²SCAN+rVV10": -0.51, "optB88-vdW": -0.47, "RPBE": -0.49, "range": "0.08 eV, 17% of their mean size (0.08 eV without RPBE)", "signs": "agree"}, "rates": {"about": "By transition-state theory, at kT/h over the highest in free energy of the top and the two sides, with no tunnelling, diffusion or count of equivalent paths. Where two fragments meet, a constant is per site, and is to be multiplied by both coverages. The adsorbate's atoms vibrate harmonically on a rigid slab, with imaginary modes and those under 50 cm⁻¹ raised to that, which understates the entropy of what is loosely bound.", "°C": [200, 300, 400], "forward": {"rev-vdW-DF2_zero_point_change_to_the_top_eV": -0.05, "rev-vdW-DF2_prefactor_over_the_top_at_300_°C_per_s": "7.0e+12", "log10_rate_constant_per_s": {"rev-vdW-DF2": [5.7, 7.0, 7.9], "r²SCAN+rVV10": [5.4, 6.7, 7.7], "optB88-vdW": [5.7, 7.0, 7.9], "RPBE": [5.6, 6.9, 7.8], "range": [0.3, 0.3, 0.2], "range_without_RPBE": [0.3, 0.3, 0.2]}}, "backward": {"rev-vdW-DF2_zero_point_change_to_the_top_eV": 0.01, "rev-vdW-DF2_prefactor_over_the_top_at_300_°C_per_s": "4.7e+12", "log10_rate_constant_per_s": {"rev-vdW-DF2": [0.4, 2.6, 4.1], "r²SCAN+rVV10": [-0.8, 1.6, 3.2], "optB88-vdW": [0.0, 2.2, 3.8], "RPBE": [-0.3, 2.0, 3.6], "range": [1.2, 1.0, 0.9], "range_without_RPBE": [1.2, 1.0, 0.9]}}}, "in_rev-vdW-DF2": {"apart": {"CHCCCHO*": "C to 3 Mo (×2); C to 2 Mo (×2); O to 2 Mo", "CH*": "C to 4 Mo", "CCCHO*": "C to 3 Mo; C to 2 Mo (×2); O to 2 Mo"}, "along_the_path": {"before": {"eV_against_the_top_on_the_structures_mesh": -0.48, "parting_C1–C3_Å": 1.46, "bonded": "C to 3 Mo (×2); C to 2 Mo (×2); O to 2 Mo"}, "top": {"eV_against_the_top_on_the_structures_mesh": 0.0, "parting_C1–C3_Å": 1.97, "bonded": "C to 3 Mo (×2); C to 2 Mo (×2); O to 2 Mo"}, "after": {"eV_against_the_top_on_the_structures_mesh": -0.56, "parting_C1–C3_Å": 3.0, "bonded": "C to 3 Mo (×2); C to 2 Mo; C to 1 Mo; O to 2 Mo"}}, "at_the_top": {"bonds_to_the_slab_Å": {"C1–Mo(s)": [2.06, 2.15, 2.37], "C3–Mo(s)": [2.04, 2.23, 2.32], "C4–Mo(s)": [2.18, 2.23], "C5–Mo(s)": [2.38, 2.68], "O7–Mo(s)": [2.15, 2.19]}, "own_bonds_Å": {"C1–H2": 1.1, "C3–C4": 1.39, "C4–C5": 1.42, "C5–H6": 1.1, "C5–O7": 1.39}, "bader_charge_e": -2.4, "bader_charges_e": {"C1": -0.79, "H2": 0.07, "C3": -0.61, "C4": -0.41, "C5": 0.37, "H6": 0.07, "O7": -1.1}, "work_function_eV": {"clean": 4.84, "with_it": 4.67}, "d_band_centre_of_the_bonded_atoms_when_clean_eV": -0.21, "largest_move_of_a_slab_atom_Å": 0.17, "wavenumbers_cm-1": "367i 222 239 258 334 378 445 450 496 530 558 644 723 780 863 986 1086 1271 1383 2996 3028", "structure_Å": "C1 0.00 0.00 1.38; H2 0.12 -0.12 2.46; C3 -0.23 1.96 1.46; C4 1.00 2.55 1.71; C5 2.22 1.90 2.05; H6 2.29 1.15 2.85; O7 3.42 2.52 1.74; Mo(s) -0.72 -1.38 0.02; Mo(s) -1.61 1.22 0.14; Mo(s) 1.25 1.11 0.03; Mo(s) 0.20 3.78 0.10; Mo(s) 3.96 1.20 0.13; Mo(s) 2.92 3.81 0.04"}}, "run_times": ["a search for a fragment's poses with the learned potential PET-MAD (71 atoms): 414 s on 16 vCPUs (AMD EPYC).", "a search for a step's saddles with the learned potential PET-MAD (71 atoms): 258 s on 16 vCPUs (AMD EPYC).", "rev-vdW-DF2 search for a saddle and its ends in our DFT code, with the learned potential PET-MAD choosing the steps (71 atoms): 733 s on 16 vCPUs (AMD EPYC).", "rev-vdW-DF2 relaxation of a slab in our DFT code (64 atoms): 29 s on 16 vCPUs (AMD EPYC).", "rev-vdW-DF2 single point on a slab in our DFT code, with a search for lower electronic states, 3 runs (64 to 71 atoms): 19 to 349 s each on 16 vCPUs (AMD EPYC).", "r²SCAN+rVV10 single point on a slab in our DFT code, with a search for lower electronic states, 2 runs (64 to 71 atoms): 123 to 191 s each on 16 vCPUs (AMD EPYC).", "optB88-vdW single point on a slab in our DFT code, with a search for lower electronic states, 2 runs (64 to 71 atoms): 37 to 71 s each on 16 vCPUs (AMD EPYC).", "RPBE single point on a slab in our DFT code, with a search for lower electronic states, 2 runs (64 to 71 atoms): 32 to 98 s each on 16 vCPUs (AMD EPYC, Intel Xeon).", "searches for saddles and their ends with a learned potential, and not DFT (71 atoms): 11 s on one shared H100.", "rev-vdW-DF2 force constants of an adsorbate by finite differences in our DFT code, 2 runs (71 atoms): 355 to 431 s each on 16 vCPUs (AMD EPYC, Intel Xeon)."]}